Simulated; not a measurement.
{"formula": "NbCl4", "space_group": "C2/m", "property": "lattice thermal conductivity", "of": {"temperature_K": 300}, "method": {"name": "the phonons' Boltzmann equation with three-phonon, four-phonon and isotope scattering, and wave-like tunnelling between branches, on forces from r²SCAN+rVV10", "program": "The DFT code, phono3py 4.13 and FourPhonon 1.3, with our own scripts for the force constants", "known_error": "In our test of r²SCAN+rVV10 near 300 K on 14 crystals of layers or chains, and none of molecules, it was typically a factor of 1.4 from the measured value, and mostly too high."}, "notes": ["The conductivity is a mean over directions, for the perfect lattice as it is at 0 K, whether or not that survives to this temperature.", "The force constants were fitted to the forces in 142 randomly displaced supercells, with Born charges found by perturbation theory with r²SCAN.", "Across weak bonds the value is the least sure: in three layered crystals, other random supercells moved it by 11 to 24%, and the ratio of the best direction to the worst by up to 37%.", "The strongest bonds set the cubic forces' share, which says little of a loosely held atom.", "The carriers' medians are weighted by the heat that each mode carries, and that of the free path needn't be the product of the other two. These medians follow whichever modes still carry the heat, so more scattering can raise them.", "The carriers' speed along a direction is only its part that way, and the figures that name no direction are of the mean.", "Branches are counted from the lowest at each wavevector.", "The phonons' mesh has 990 wavevectors, and a listed mode's share of the heat is that of all its equivalent wavevectors together. The modes nearest Γ also stand for the longer waves that the mesh misses, so their shares, and those of the lowest frequencies, depend on the mesh. The four-phonon rates are sampled at random, so the lifetime and share of a mode that is scattered mostly that way can be far off.", "Tunnelling between branches is in the conductivity, and is left out of the shares of the heat and of the medians.", "An element's sites are numbered in the order in which the structure lists them.", "Wavevectors q are in the reciprocal axes of the conventional cell.", "The remaining notes are on the crystal's structure and ground state.", "The gap of a halide in r²SCAN+rVV10 is typically 25 to 35% too narrow, by our tests."], "structure": {"cell": {"a": 11.724, "b": 6.801, "c": 8.185, "beta": 131.88}, "sites": [["Nb", "4g", 0, 0.2194, 0], ["Cl", "4i", 0.2175, 0, 0.1807], ["Cl", "4i", 0.3099, 0, 0.8416], ["Cl", "8j", 0.0308, 0.2448, 0.3087]], "relaxed_in": "r²SCAN+rVV10", "starting_structure": "a measured one from the Crystallography Open Database"}, "values": {"conductivity_W_per_m_K": 2.7, "conductivity_by_axis_W_per_m_K": {"a": 0.8, "b": 6.6, "c": 0.85}, "principal_conductivities_W_per_m_K": [0.7, 0.86, 6.6], "isotopically_pure_conductivity_W_per_m_K": 2.8, "conductivity_in_100_nm_grains_W_per_m_K": 2.2, "conductivity_by_axis_within_one_100_nm_grain_W_per_m_K": {"a": 0.66, "b": 5.4, "c": 0.72}, "frequency_below_which_heat_is_carried_in_100_nm_grains_cm-1": {"50%": 59, "90%": 188}, "percent_of_heat_by_the_lowest_three_branches_in_100_nm_grains": 53, "lattice_thermal_diffusivity_mm2_per_s": 1.7, "isochoric_heat_capacity_MJ_per_m3_K": 1.56, "heat_carriers": {"median_free_path_nm": 12, "median_speed_km_per_s": 2.3, "median_lifetime_ps": 4.8, "percent_of_heat_capacity_that_carries_half_the_heat": 3.1}, "heat_carriers_along_the_best_direction": {"median_speed_km_per_s": 2.4, "median_lifetime_ps": 4.1, "percent_of_heat_capacity_that_carries_half_the_heat": 2.5}, "heat_carriers_along_the_worst_direction": {"median_speed_km_per_s": 1.3, "median_lifetime_ps": 7.8, "percent_of_heat_capacity_that_carries_half_the_heat": 0.57}, "frequency_below_which_heat_is_carried_cm-1": {"50%": 52, "90%": 167}, "percent_of_heat_by_frequency_cm-1": {"0 to 25": 12, "25 to 50": 35, "50 to 75": 18, "75 to 100": 13, "100 to 125": 6, "125 to 150": 5, "150 to 175": 1, "175 to 200": 4, "200 to 225": 1, "225 to 250": 0, "over 250": 5}, "percent_of_heat_by_branch": {"1": 14, "2": 21, "3": 24, "4": 7, "5": 2, "6": 9, "7 to 30": 22}, "modes_that_carry_the_most_heat": [{"branch": 3, "at": "q = (0, 1/11, 0)", "equivalent_wavevectors": 2, "frequency_cm-1": 24, "speed_km_per_s": 5.3, "lifetime_ps": 57, "percent_of_heat": 3.2}, {"branch": 3, "at": "q = (0, 1/11, 1/9)", "equivalent_wavevectors": 4, "frequency_cm-1": 26, "speed_km_per_s": 4.7, "lifetime_ps": 28, "percent_of_heat": 2.9}, {"branch": 3, "at": "q = (1/5, 1/11, −1/9)", "equivalent_wavevectors": 4, "frequency_cm-1": 26, "speed_km_per_s": 4.8, "lifetime_ps": 27, "percent_of_heat": 2.7}, {"branch": 3, "at": "q = (1/5, 1/11, 0)", "equivalent_wavevectors": 4, "frequency_cm-1": 29, "speed_km_per_s": 4.5, "lifetime_ps": 16, "percent_of_heat": 1.4}, {"branch": 3, "at": "q = (1/5, 1/11, −2/9)", "equivalent_wavevectors": 4, "frequency_cm-1": 29, "speed_km_per_s": 4.0, "lifetime_ps": 17, "percent_of_heat": 1.0}, {"branch": 2, "at": "q = (0, 1/11, 2/9)", "equivalent_wavevectors": 4, "frequency_cm-1": 28, "speed_km_per_s": 3.8, "lifetime_ps": 17, "percent_of_heat": 0.9}, {"branch": 2, "at": "q = (2/5, 1/11, −2/9)", "equivalent_wavevectors": 4, "frequency_cm-1": 28, "speed_km_per_s": 3.3, "lifetime_ps": 17, "percent_of_heat": 0.6}, {"branch": 2, "at": "q = (1/5, 1/11, −1/3)", "equivalent_wavevectors": 4, "frequency_cm-1": 29, "speed_km_per_s": 3.5, "lifetime_ps": 15, "percent_of_heat": 0.6}], "heat_capacity_weighted_anharmonic_linewidth_percent_of_frequency": 2.4, "cubic_forces_at_classical_thermal_displacements_percent_of_harmonic": 17, "four_phonon_percent_of_heat_carrying_phonons_scattering": 20, "tunnelling_percent_of_conductivity": 6}, "ground_state": {"method": "r²SCAN+rVV10", "program": "dft", "energy_above_hull_meV_per_atom": 0, "magnetic_order": "none"}, "notes_on_the_results": {"notes": ["The direction of the lowest principal value lies 11° from the normal to b and c.", "The conductivity would be 33% higher without four-phonon scattering, and 5% lower in the relaxation-time approximation.", "Our own correction for the longest sound waves, which phono3py's mesh samples poorly, gives 6% of the conductivity.", "The grains' walls are taken to scatter every phonon. The conductivity in grains includes 0.16 W/(m K) of tunnelling, which was calculated again with the walls' scattering added to the modes' widths. The values by axis within one grain include tunnelling.", "Tunnelling isn't calculated again for the mean values without four-phonon scattering and with one isotope of each element, but is held at 0.16 W/(m K).", "By the fitted force constants, the lowest optical mode at Γ is 49 cm⁻¹, with 100% of its kinetic energy on Cl (62% on Cl3 and 23% on Cl1); and the lowest mode of the waves that double the cell, at q = (0, 0, 1/2), is 21 cm⁻¹, moving the atoms mostly along a, with 59% of its kinetic energy on Cl (27% on Cl3 and 16% on Cl1) and 41% on Nb. Under 40 cm⁻¹ the fit can be off by tens of cm⁻¹, and can hide a weak instability. A mode can be low because its atoms are heavy, so these shares needn't show which atom is held most loosely.", "A separate calculation of its harmonic spectrum, by frozen waves, found no imaginary mode at its own wavevectors."]}, "run_times": {"this_property": ["Drawing of randomly displaced supercells: 1 s on 4 vCPUs (Intel Xeon).", "r²SCAN+rVV10 single point, 146 runs: from 6 s (30 atoms, 9 k-points) to 21 s (50 atoms, 16 k-points) on 16 vCPUs (AMD EPYC), summing to 28 min.", "r²SCAN DFPT permittivity and Born charges with their ground state (10 atoms, 96 k-points, further k-points of its own for the field's response): 16 s on 16 vCPUs (AMD EPYC).", "phono3py and FourPhonon, phonon Boltzmann transport with three-phonon scattering and randomly sampled four-phonon processes, after a fit of force constants to given forces (10 atoms, 990 three-phonon q-points): 5.5 min on 16 vCPUs (Intel Xeon).", "Together these used 9.1 vCPU-hours."]}}